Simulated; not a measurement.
{"formula": "CrCo5Ir6", "space_group": "Immm", "property": "electric field gradients and quadrupole couplings", "method": {"name": "r²SCAN", "program": "dft", "known_error": "These runs use the DFT code's usual PAW data, as the ground state did."}, "notes": ["The gradients are for atoms at rest. Vzz is the tensor's principal value of largest size. A coupling is the size of eQVzz/h, for the isotope's tabulated quadrupole moment Q (Stone, IAEA, INDC(NDS)-0833, 2021). A site's number counts its element's sites in the structure's order.", "Spin–orbit coupling is left out, which can move the gradients at and beside Ir. In our tests it moved some heavy elements' by next to nothing, and Bi's in Bi₂Se₃ by over half.", "The gradients are those of the magnetic state, whose order, uneven filling of the orbitals or slight distortion can give a site a gradient or an asymmetry that the structure's symmetry forbids. Where it makes a site's atoms differ, the largest is given. An NQR line leaves out the hyperfine field of that order, which would split it.", "The remaining notes are on the crystal's structure and ground state.", "r²SCAN puts the magnetic metals Cr, Fe and Co too low in energy beside many of their compounds, so one that has been made can seem unstable, most of all where that element is among its competing phases.", "r²SCAN can give a metal moments that are too large, or that the real one lacks, and can choose the wrong order."], "caution": "Some of these results are doubtful; see the notes after them.", "values": {"sites": {"Cr": {"Vzz_1e21_V_per_m2": -1.69, "asymmetry": 0.3, "isotope": "53Cr", "quadrupole_coupling_size_MHz": 6.14, "highest_NQR_line_MHz": 3.11}, "Co1": {"Vzz_1e21_V_per_m2": 2.39, "asymmetry": 0.24, "isotope": "59Co", "quadrupole_coupling_size_MHz": 24.3, "highest_NQR_line_MHz": 5.17}, "Co2": {"Vzz_1e21_V_per_m2": -3.55, "asymmetry": 0.21, "isotope": "59Co", "quadrupole_coupling_size_MHz": 36.1, "highest_NQR_line_MHz": 7.69}, "Co3": {"Vzz_1e21_V_per_m2": 1.61, "asymmetry": 0.34, "isotope": "59Co", "quadrupole_coupling_size_MHz": 16.3, "highest_NQR_line_MHz": 3.45}, "Ir1": {"Vzz_1e21_V_per_m2": 7.84, "asymmetry": 0.49, "Vzz_axis": "along b", "isotope": "191Ir", "quadrupole_coupling_size_MHz": 155, "highest_NQR_line_MHz": 80.3}, "Ir2": {"Vzz_1e21_V_per_m2": 7.71, "asymmetry": 0.53, "Vzz_axis": "at 41° to its shortest bond (to Co)", "isotope": "191Ir", "quadrupole_coupling_size_MHz": 152, "highest_NQR_line_MHz": 79.5}}}, "structure": {"cell": {"a": 3.8, "b": 7.192, "c": 11.326}, "sites": [["Cr", "2a", 0, 0, 0], ["Co", "2d", 0.5, 0, 0.5], ["Co", "4i", 0, 0, 0.3327], ["Co", "4j", 0.5, 0, 0.1679], ["Ir", "4h", 0, 0.2483, 0.5], ["Ir", "8l", 0, 0.2499, 0.1671]], "relaxed_in": "r²SCAN", "starting_structure": "a calculated one from the Alexandria database"}, "ground_state": {"method": "r²SCAN", "program": "dft", "energy_above_hull_meV_per_atom": 103, "magnetic_order": "ferrimagnetic"}, "notes_on_the_results": {"notes": ["By Löwdin's projections in the DFT code, Ir1's d orbitals hold 8.01 electrons, and dxy + dx²−y² − (dxz + dyz)/2 − dz² is −0.12, with z along the axis of Vzz; Ir2's d orbitals hold 8.02 electrons, and dxy + dx²−y² − (dxz + dyz)/2 − dz² is −0.11, with z along the axis of Vzz. These counts move charge from anions to cations, so they compare only between sites with like neighbours, and to about 0.03 electron. A positive imbalance makes Vzz more positive, but uneven p orbitals, which aren't counted, often outweigh it.", "The gradient at Ir1 and Ir2 is less sure than the known error says.", "At Cr, Co1, Co2 and Co3, a coarser mesh of k-points may change the gradient by up to a quarter, or by 0.04 × 10²¹ V/m² where it is small."]}, "run_times": {"this_property": ["r²SCAN single point with electric field gradients (12 atoms, 1,152 k-points, spin-polarised): 3.1 min on 16 vCPUs (Intel Xeon).", "r²SCAN single point with electric field gradients on a coarser k-mesh as a check (12 atoms, 540 k-points, spin-polarised): 4.3 min on 4 vCPUs (Intel Xeon).", "r²SCAN single point (12 atoms, 540 k-points, spin-polarised): 96 s on 16 vCPUs (Intel Xeon).", "Together these used 93 vCPU-minutes."]}}